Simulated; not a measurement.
{"formula": "Ag2MgZr2F14", "space_group": "C2/m", "property": "relaxed structure and formation energy", "method": {"name": "r²SCAN", "program": "dft", "known_error": "On oxides and halides in our tests, it missed measured formation enthalpies by 0.07 eV per atom and volumes by 1% on average. Its competing phases and elements may have used any of our builds. Put on one zero, their energies agreed within 0.13 meV per atom in nine of ten, but about one magnetic run in fifty ended in another state."}, "notes": ["A learned potential took the relaxation's first steps, and DFT finished it. No distortion of lower symmetry was looked for, except any that an order of spins or orbitals brings, so the crystal may be unstable against one.", "The hull is built from a list of measured and predicted phases of these elements, in the same method. Most of those were relaxed by a learned potential and then loosely by DFT, which in a few left the potential's cell as it was.", "In our tests the cohesive energies of 22 transition metals missed by 0.4 eV per atom on average, and a compound carries its elements' errors in proportion.", "A label such as F1 counts that element's sites, in the structure's order.", "The formation energy is relative to fcc Ag, hcp Mg, ω-Zr (lower in r²SCAN than its usual form) and F₂ molecules.", "Our list of phases has no other structure of this formula, so none was compared.", "Its gap is called direct or indirect in the zone of the magnetic cell, which is twice as large as the crystal's primitive cell and folds its bands.", "r²SCAN can choose the wrong magnetic order, or give one to a crystal that really has none."], "caution": "Some of these results are doubtful; see the notes after them.", "structure": {"cell": {"a": 8.971, "b": 6.626, "c": 9.157, "beta": 91.02}, "sites": [["Ag", "4i", 0.1921, 0, 0.3872], ["Mg", "2a", 0, 0, 0], ["Zr", "4i", 0.3899, 0, 0.7965], ["F", "2b", 0, 0.5, 0], ["F", "2c", 0, 0, 0.5], ["F", "4i", 0.1892, 0, 0.8889], ["F", "4i", 0.4026, 0, 0.2863], ["F", "8j", 0.0848, 0.2019, 0.1396], ["F", "8j", 0.1855, 0.3198, 0.3779]], "relaxed_in": "r²SCAN", "before_relaxation": {"source": "a guess, made by putting other elements into another crystal's structure, and relaxing or resizing it with learned potentials", "space_group": "C2/m", "cell": {"a": 8.938, "b": 6.613, "c": 9.248, "beta": 90.82}, "sites": [["Ag", "4i", 0.1905, 0, 0.3873], ["Mg", "2a", 0, 0, 0], ["Zr", "4i", 0.3912, 0, 0.7978], ["F", "2b", 0, 0.5, 0], ["F", "2c", 0, 0, 0.5], ["F", "4i", 0.1898, 0, 0.8898], ["F", "4i", 0.401, 0, 0.2852], ["F", "8j", 0.0833, 0.2014, 0.1396], ["F", "8j", 0.1839, 0.3203, 0.3764]]}}, "values": {"formation_energy_eV_per_atom": -3.152, "energy_above_hull_meV_per_atom": 3, "cohesive_energy_eV_per_atom": 4.79, "band_gap_eV": 1.12, "gap_is_direct": false, "least_direct_gap_eV": 1.19, "density_g_per_cm3": 4.2, "volume_Å3_per_atom": 14.32, "magnetic_order": "antiferromagnetic", "kind_of_order_is_decided_in_this_method": true, "net_moment_μB_per_formula_unit": 0.0, "dimensions_of_bonding": 3, "is_polar": false, "nearest_neighbours_Å": {"Mg–F": 1.99, "Zr–F": 2.0, "Ag–F": 2.02}, "neighbours": {"Ag": "8 F (4 at 2.02 to 2.12 and 4 at 2.68 to 2.79 Å) [distorted AgF₈ hexagonal bipyramid]", "Mg": "6 F at 1.99 Å [MgF₆ octahedron, angles 84 to 96°]", "Zr": "7 F at 2.00 to 2.10 Å [ZrF₇ pentagonal bipyramid]", "F1": "2 Zr at 2.09 Å (180° apart)", "F2": "2 Ag at 2.02 Å (180° apart)", "F3": "1 Mg at 1.99 Å and 1 Zr at 2.00 Å", "F4": "1 Zr at 2.02 Å and 1 Ag at 2.12 Å (Zr–F–Ag 176°)", "F5": "1 Mg at 1.99 Å, 1 Zr at 2.07 Å and 1 Ag at 2.79 Å", "F6": "1 Zr at 2.10 Å and 2 Ag at 2.12 and 2.68 Å"}, "shortest_distances_of_other_pairs_Å": {"Ag–Zr": 3.78, "Ag–Mg": 3.91, "Mg–Zr": 3.92}, "lowest_mixture_of_other_formulas": [{"formula": "MgZrF6", "space_group": "Fm-3m", "share_of_atoms": 0.421, "formation_energy_eV_per_atom": -3.969, "structure_is_from": "the Materials Project"}, {"formula": "AgF2", "space_group": "Pbca", "share_of_atoms": 0.316, "formation_energy_eV_per_atom": -1.328, "structure_is_from": "the Materials Project"}, {"formula": "ZrF4", "space_group": "P2_1/c", "share_of_atoms": 0.263, "formation_energy_eV_per_atom": -4.045, "structure_is_from": "the Materials Project"}], "energy_above_that_mixture_meV_per_atom": 3}, "notes_on_the_results": {"notes": ["Through its 8 F, Ag shares edges with 2 Ag, 1 Mg and 3 Zr, and corners with 1 Ag and 1 Zr. Through its 6 F, Mg shares edges with 2 Ag, and corners with 6 Zr. Through its 7 F, Zr shares edges with 3 Ag, and corners with 1 Ag, 3 Mg and 1 Zr.", "The relaxed crystal is itself among the listed phases, one built by analogy with a form of Ag₂ZnZr₂F₁₄.", "Without a U, the gap in r²SCAN of a compound with moments on an open d shell can be several times too narrow."]}, "run_times": {"relaxation_and_ground_state": ["The learned potential PET-MAD, first guess at the structure, which DFT may not use (19 atoms): 15 s on 4 vCPUs (AMD EPYC).", "r²SCAN single point, 7 runs (19 atoms): from 13 s (96 k-points, light settings) to 23 s (32 k-points, spin-polarised) on 4 vCPUs (AMD EPYC), summing to 2.0 min.", "r²SCAN single point, 19 runs: from 7 s (19 atoms, 128 k-points, light settings) to 62 s (76 atoms, 48 k-points, spin-polarised) on 16 vCPUs, summing to 7.3 min.", "r²SCAN relaxation, 5 runs: from 12 s (19 atoms, 96 k-points, 5 steps) to 46 s (76 atoms, 8 k-points, spin-polarised, 7 steps) on 16 vCPUs (AMD EPYC), summing to 2.0 min.", "r²SCAN single point with band energies, 3 runs (38 atoms, 96 k-points, spin-polarised): from 42 s (bands at 15 k-points) to 94 s (bands at 104 k-points) on 16 vCPUs (AMD EPYC), summing to 3.5 min.", "Together these used 3.5 vCPU-hours."]}}